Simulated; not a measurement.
{"formula": "Tb5V2O12", "space_group": "P-1", "property": "effective masses", "method": {"name": "r²SCAN+U without spin–orbit coupling or phonons, as the bare bands' conductivity masses, averaged over each edge's carriers at 300 K", "program": "Our DFT code and BoltzTraP2 26.3.1"}, "notes": ["A carrier's mass is the harmonic mean over directions.", "The distance to the next band is the least at one k-point, among the states within 0.1 eV of the edge.", "Real 4f levels, which are left out, can lie within the gap, and then take the place of a band edge.", "The moments are held in their order, which a real crystal may have lost at 300 K. Another order, even of nearly the same energy, can halve or double a heavy mass.", "Values are capped at 50 mₑ. A heavier mass is only rough, and the interpolation's noise can make it far too light.", "These masses can depend strongly on the U, and with the same U two codes differed by a quarter in one of our tests. Real carriers in such a crystal may hop as small polarons, which are left out.", "The remaining notes are on the crystal's structure and ground state.", "Tb is calculated as trivalent, with its 4f electrons held in the core, so their moment and levels are left out. Its PAW file is pslibrary's, regenerated with an added f projector that was set by agreement with VASP.", "Tb's filled 4f level can really lie above the anions' bands, and narrow the gap greatly.", "r²SCAN+U can choose the wrong magnetic order, or give one to a crystal that really has none.", "A U can give moments to a compound with one d electron that really has none, as it does the metal SrVO₃, and VO₂, whose ions really pair."], "caution": "Some of these results are doubtful; see the notes after them.", "values": {"electron_mass_mₑ": "over 50", "electron_masses_by_direction_mₑ": {"at 13° from c": "over 50", "at 14° from the normal to the bc plane": "over 50", "at 21° from the normal to the ac plane": "over 50"}, "electron_density_of_states_mass_mₑ": 24, "effective_density_of_conduction_states_at_300_K_per_cm3": 3e+21, "distance_to_the_next_conduction_band_of_its_spin_eV": 0.31, "hole_mass_mₑ": 9.7, "hole_masses_by_direction_mₑ": {"along a": 3.5, "at 16° from [01−1]": "over 50", "at 20° from [011]": "over 50"}, "hole_density_of_states_mass_mₑ": 11, "effective_density_of_valence_states_at_300_K_per_cm3": 9.8e+20, "distance_to_the_next_valence_band_of_its_spin_eV": 1.07}, "structure": {"cell": {"a": 5.781, "b": 6.727, "c": 7.304, "alpha": 105.62, "beta": 90.28, "gamma": 115.29}, "sites": [["Tb", "1a", 0, 0, 0], ["Tb", "2i", 0.3069, 0.6183, 0.6685], ["Tb", "2i", 0.3084, 0.6131, 0.1419], ["V", "2i", 0.2327, 0.0003, 0.4771], ["O", "2i", 0.0036, 0.0022, 0.684], ["O", "2i", 0.0948, 0.6904, 0.9212], ["O", "2i", 0.102, 0.6868, 0.4254], ["O", "2i", 0.4049, 0.3073, 0.0764], ["O", "2i", 0.4149, 0.3147, 0.5799], ["O", "2i", 0.4846, 0.0004, 0.319]], "relaxed_in": "r²SCAN+U (U = 1 eV on V)", "starting_structure": "a calculated one from the Alexandria database"}, "ground_state": {"method": "r²SCAN+U", "program": "our DFT code", "energy_above_hull_meV_per_atom": 9, "magnetic_order_without_4f_moments": "antiferromagnetic"}, "notes_on_the_results": {"notes": ["Electrons: 320 mₑ at 13° from c, 600 at 14° from the normal to the bc plane and 1500 at 21° from the normal to the ac plane, with a harmonic mean of 550. Their density-of-states mass, with all bands and valleys, is 24.1 mₑ. At the edge's own wavevector, the next band of its spin lies 0.35 eV higher. Among the states within 0.1 eV of the edge, that vertical distance falls to about 0.31 eV.", "Holes: 3.46 mₑ along a, 92 at 16° from [01−1] and 110 at 20° from [011], with a harmonic mean of 9.71. Their density-of-states mass, with all bands and valleys, is 11.5 mₑ. At the edge's own wavevector, the next band of its spin lies 1.34 eV lower. Among the states within 0.1 eV of the edge, that vertical distance falls to about 1.07 eV.", "The gap of these bands, 1.02 eV, is well under HSE06's, 1.73, but HSE06 can overstate the gaps of such compounds, so either may be the nearer.", "The magnetic cell is twice as large as the crystal's primitive cell. That folds the bands, so the next band can be the same one, brought from another wavevector.", "The remaining notes are on the crystal's structure and ground state.", "The crystal's relaxation began in space group C2/m with 19 atoms in the primitive cell, and didn't keep that symmetry.", "The pattern of the opposed spins is in doubt, since the order that was lowest in rougher runs seems to lack a change of structure by which the ground state gained."], "on_the_method": {"known_error": "We have no test on magnets or on bands as narrow as its electrons' and holes', whose masses depend strongly on the functional and the U, and whose real carriers often hop as small polarons."}}, "run_times": {"this_property": ["Our DFT code, r²SCAN+U single point with band energies, 4 runs (38 atoms, 200 k-points, spin-polarised): from 3.0 min (bands at 61 k-points) to 9.6 min (bands at 320 k-points) on 16 vCPUs (Intel Xeon), summing to 26 min.", "BoltzTraP2, band interpolation and Boltzmann transport (38 atoms, 8 bands, 329 irreducible k-points): 4 s on 4 vCPUs (AMD EPYC).", "Together these used 6.9 vCPU-hours."]}}